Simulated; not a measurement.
{"material": "amorphous Ti₀.₆Si₀.₄O₂ on AlGaAs₂", "family": "amorphous insulators on silicon, germanium and other cubic channels", "design": {"channel": "AlGaAs2", "host": "Ti", "guest": "Si", "share": 0.4, "nitrogen": 0}, "what": "one cell of amorphous Ti₀.₆Si₀.₄O₂", "formula": "Ti21O70Si14", "method": "Quenched from the melt with the learned potential PET-MAD, which also gave the vibrations, and relaxed with its cell in r²SCAN (our DFT code). The gap with vibrations is from one snapshot, so its difference from the gap at rest is noisy. A gap is at Γ. It passes over one filled level for every 20 anions, and up to as many empty ones that are spread over fewer than ten atoms. The optical permittivity is from r²SCAN in VASP.", "check_against_measurements": {"summary": "This method failed its check, against internal photoemission from one group on 12 channels and photoemission from seven groups on silicon. Between channels, a change in the insulator's conduction edge over the channel's valence edge was 0.68 eV off (root mean square), where 0.5 was allowed and predicting no change gives 0.70. A change of insulator was 0.69 eV off for electrons, against 0.64, and 0.87 for holes, against 0.92. Without silica, both were about twice as far off as predicting no change. Against internal photoemission, the conduction edges of insulators other than silica lay 0.5 eV too low on silicon, on average, and 0.5 eV too high on germanium. Barriers for holes were 0.7 eV too high on average, and Al₂O₃'s and HfO₂'s on silicon 0.9 to 2.3 eV too high. Nine of the alloy channels weren't compared, SiGe among them. The channel's gap, which the barrier for electrons subtracts, is unchecked, as are the density, the permittivity and the bonds.", "properties": {}}, "caveats": ["By our own rule, a cell is partly crystallised if its cations' strongest Bragg peak is over half a perfect crystal's. Glassy ones have 0.15 to 0.4 of it, and some lie between.", "The hybrid's gaps of these glasses can miss those of real films by about 2 eV either way. Silica's is 9.9 eV against a measured 8.9 (Afanas'ev and Stesmans, 2000)."], "quench_ps": 13.8, "partly_crystallised": false, "density_g_cm3": 2.748, "optical_permittivity_zz": 3.315, "gap_ev": {"r2scan": 3.663, "hse06": 4.891, "dielectric_dependent_pbe0": 6.19, "dielectric_dependent_pbe0_with_vibrations": 6.011}, "cations": {"Si": {"anions_around": 4.0, "median_bond_angstrom": 1.624}, "Ti": {"anions_around": 4.952, "median_bond_angstrom": 1.848}}, "largest_force_left_ev_angstrom": 0.042, "structure_from_learned_potential": {"lattice_angstrom": [[11.452, 0.0, 0.0], [0.0, 11.452, 0.0], [0.0, 0.0, 11.452]], "sites_fractional": [["O", 0.526, 0.7374, 0.0074], ["O", 0.5093, 0.7855, 0.3834], ["O", 0.1036, 0.8259, 0.4192], ["O", 0.8144, 0.38, 0.5073], ["O", 0.9395, 0.5053, 0.7084], ["O", 0.3208, 0.3944, 0.9368], ["Si", 0.2234, 0.4211, 0.0386], ["Ti", 0.6064, 0.315, 0.0694], ["Ti", 0.7738, 0.9773, 0.5643], ["Si", 0.2083, 0.7735, 0.3433], ["Si", 0.941, 0.687, 0.0083], ["Si", 0.4325, 0.6658, 0.3813], ["Ti", 0.0073, 0.4331, 0.8492], ["O", 0.1287, 0.577, 0.827], ["O", 0.4972, 0.2469, 0.1597], ["O", 0.5503, 0.4561, 0.6484], ["Ti", 0.8865, 0.2139, 0.148], ["O", 0.2922, 0.8774, 0.2852], ["O", 0.4854, 0.577, 0.4749], ["Ti", 0.4517, 0.0017, 0.6297], ["O", 0.8095, 0.0812, 0.1823], ["O", 0.6824, 0.9427, 0.9983], ["Ti", 0.7975, 0.9187, 0.8908], ["Si", 0.4319, 0.4874, 0.5704], ["O", 0.8896, 0.7653, 0.7226], ["O", 0.9194, 0.9243, 0.5225], ["O", 0.942, 0.9415, 0.3005], ["O", 0.4107, 0.9357, 0.9498], ["O", 0.3178, 0.2166, 0.3565], ["O", 0.7114, 0.6223, 0.6785], ["Ti", 0.9931, 0.6427, 0.74], ["Ti", 0.6004, 0.3166, 0.7859], ["O", 0.1538, 0.6939, 0.2405], ["Ti", 0.884, 0.1514, 0.7884], ["O", 0.11, 0.3771, 0.7269], ["O", 0.0787, 0.7094, 0.0265], ["O", 0.6487, 0.2748, 0.3661], ["O", 0.4368, 0.2939, 0.7691], ["Si", 0.345, 0.2434, 0.4928], ["O", 0.0425, 0.1048, 0.771], ["O", 0.2526, 0.3257, 0.14], ["O", 0.029, 0.177, 0.0712], ["O", 0.4323, 0.6135, 0.2489], ["Ti", 0.6078, 0.1337, 0.441], ["O", 0.3153, 0.7516, 0.818], ["O", 0.9035, 0.0593, 0.923], ["O", 0.8876, 0.6484, 0.1342], ["Si", 0.6085, 0.5522, 0.741], ["O", 0.5137, 0.6394, 0.7926], ["O", 0.3328, 0.5426, 0.651], ["Si", 0.3372, 0.273, 0.8669], ["O", 0.5573, 0.467, 0.071], ["O", 0.3495, 0.0484, 0.7509], ["Ti", 0.4346, 0.9233, 0.361], ["O", 0.695, 0.8137, 0.8159], ["O", 0.9031, 0.2867, 0.2862], ["O", 0.3087, 0.0648, 0.1549], ["O", 0.5135, 0.0593, 0.3377], ["O", 0.3735, 0.9463, 0.505], ["O", 0.8839, 0.8118, 0.9696], ["Si", 0.7511, 0.7566, 0.6978], ["O", 0.7506, 0.8549, 0.2116], ["O", 0.9278, 0.2931, 0.8665], ["O", 0.6112, 0.2471, 0.9239], ["O", 0.7692, 0.1542, 0.5186], ["O", 0.6505, 0.4577, 0.8379], ["Ti", 0.2349, 0.6403, 0.7311], ["Ti", 0.3469, 0.2126, 0.2013], ["Ti", 0.624, 0.8406, 0.1034], ["Ti", 0.081, 0.1193, 0.9338], ["O", 0.093, 0.4107, 0.9884], ["O", 0.4916, 0.8747, 0.7166], ["Si", 0.1901, 0.6801, 0.1045], ["Ti", 0.3493, 0.9195, 0.108], ["O", 0.2008, 0.0144, 0.9451], ["Si", 0.8187, 0.2658, 0.588], ["O", 0.7294, 0.9973, 0.3885], ["Si", 0.8066, 0.9728, 0.2725], ["O", 0.1181, 0.6966, 0.6467], ["O", 0.7685, 0.5213, 0.3084], ["O", 0.3805, 0.3791, 0.5003], ["Si", 0.9654, 0.8524, 0.4099], ["O", 0.947, 0.228, 0.6347], ["O", 0.6479, 0.678, 0.1757], ["Ti", 0.4645, 0.7839, 0.8417], ["O", 0.9248, 0.5904, 0.9069], ["O", 0.799, 0.0175, 0.7319], ["O", 0.7165, 0.8309, 0.5842], ["O", 0.3799, 0.1634, 0.9484], ["O", 0.8888, 0.7354, 0.377], ["O", 0.4952, 0.9024, 0.1755], ["Ti", 0.7992, 0.6697, 0.2604], ["O", 0.7595, 0.3064, 0.1095], ["O", 0.2982, 0.6951, 0.4198], ["O", 0.2505, 0.5541, 0.0813], ["Ti", 0.117, 0.2342, 0.6835], ["Ti", 0.519, 0.611, 0.1155], ["Si", 0.3333, 0.0403, 0.8899], ["O", 0.2865, 0.7783, 0.0761], ["O", 0.2306, 0.2156, 0.573], ["O", 0.4612, 0.1719, 0.5359], ["O", 0.2047, 0.2195, 0.8382], ["O", 0.6035, 0.0257, 0.5744], ["O", 0.7401, 0.2632, 0.7102], ["Ti", 0.7785, 0.3676, 0.3529]]}, "structure_after_r2scan": {"lattice_angstrom": [[11.119, -0.122, 0.473], [-0.122, 11.532, -0.068], [0.473, -0.068, 11.889]], "sites_fractional": [["O", 0.534, 0.7422, 0.0173], ["O", 0.5119, 0.778, 0.361], ["O", 0.0947, 0.8131, 0.4193], ["O", 0.8331, 0.3743, 0.5074], ["O", 0.9302, 0.4933, 0.7511], ["O", 0.3262, 0.3905, 0.9265], ["Si", 0.2208, 0.4211, 0.0281], ["Ti", 0.6145, 0.3132, 0.0618], ["Ti", 0.7627, 0.9754, 0.5649], ["Si", 0.2038, 0.7687, 0.3352], ["Si", 0.9462, 0.7101, 0.0298], ["Si", 0.4312, 0.6582, 0.3608], ["Ti", 0.0407, 0.4093, 0.8261], ["O", 0.1252, 0.5643, 0.8268], ["O", 0.4939, 0.2491, 0.152], ["O", 0.5231, 0.4871, 0.6411], ["Ti", 0.8877, 0.2162, 0.1524], ["O", 0.291, 0.8808, 0.2899], ["O", 0.4783, 0.5713, 0.4503], ["Ti", 0.4468, 0.9588, 0.6403], ["O", 0.8131, 0.0843, 0.2043], ["O", 0.6881, 0.9465, 0.0024], ["Ti", 0.8046, 0.9081, 0.8905], ["Si", 0.4131, 0.5124, 0.5634], ["O", 0.8649, 0.7765, 0.7657], ["O", 0.9156, 0.9278, 0.5214], ["O", 0.9469, 0.9376, 0.3031], ["O", 0.4063, 0.9401, 0.9575], ["O", 0.3252, 0.2471, 0.3488], ["O", 0.6995, 0.6294, 0.6986], ["Ti", 0.9711, 0.6399, 0.7838], ["Ti", 0.6132, 0.2943, 0.7878], ["O", 0.149, 0.6945, 0.2345], ["Ti", 0.8979, 0.1305, 0.7596], ["O", 0.1287, 0.3725, 0.6938], ["O", 0.0902, 0.728, 0.0269], ["O", 0.6737, 0.2703, 0.3576], ["O", 0.4519, 0.2797, 0.7624], ["Si", 0.3518, 0.2633, 0.4807], ["O", 0.0577, 0.0836, 0.7417], ["O", 0.2468, 0.3331, 0.1302], ["O", 0.0181, 0.1735, 0.0559], ["O", 0.4365, 0.6026, 0.2339], ["Ti", 0.6115, 0.1393, 0.4407], ["O", 0.3042, 0.7521, 0.852], ["O", 0.9063, 0.0447, 0.8992], ["O", 0.9035, 0.6649, 0.1552], ["Si", 0.5862, 0.5489, 0.7445], ["O", 0.4969, 0.6238, 0.8282], ["O", 0.3194, 0.5957, 0.6331], ["Si", 0.3398, 0.2683, 0.8583], ["O", 0.5779, 0.4652, 0.0546], ["O", 0.3596, 0.0309, 0.7587], ["Ti", 0.4343, 0.9178, 0.3681], ["O", 0.6593, 0.8251, 0.8296], ["O", 0.9163, 0.3085, 0.272], ["O", 0.3032, 0.0722, 0.1577], ["O", 0.5158, 0.0535, 0.3505], ["O", 0.3716, 0.924, 0.5122], ["O", 0.8807, 0.8277, 0.9947], ["Si", 0.7301, 0.7649, 0.7186], ["O", 0.7488, 0.8588, 0.2198], ["O", 0.9671, 0.2585, 0.8455], ["O", 0.6204, 0.2387, 0.9237], ["O", 0.7678, 0.1529, 0.5206], ["O", 0.6392, 0.4438, 0.8135], ["Ti", 0.2261, 0.6645, 0.7478], ["Ti", 0.3362, 0.2243, 0.1961], ["Ti", 0.6346, 0.8445, 0.1075], ["Ti", 0.0657, 0.1231, 0.9154], ["O", 0.0925, 0.4021, 0.9769], ["O", 0.4776, 0.8306, 0.7128], ["Si", 0.1951, 0.685, 0.1014], ["Ti", 0.3562, 0.927, 0.1197], ["O", 0.1851, 0.0198, 0.933], ["Si", 0.8345, 0.2589, 0.5809], ["O", 0.7287, 0.9885, 0.4012], ["Si", 0.8089, 0.9707, 0.2821], ["O", 0.0956, 0.7297, 0.7036], ["O", 0.7637, 0.5259, 0.3152], ["O", 0.3456, 0.3969, 0.5221], ["Si", 0.9578, 0.8521, 0.4108], ["O", 0.9654, 0.2132, 0.6127], ["O", 0.6613, 0.6773, 0.1649], ["Ti", 0.4631, 0.7769, 0.8609], ["O", 0.9147, 0.6196, 0.933], ["O", 0.7933, 0.0136, 0.7225], ["O", 0.7108, 0.8297, 0.6031], ["O", 0.3706, 0.1631, 0.9409], ["O", 0.8679, 0.7418, 0.3868], ["O", 0.5025, 0.9163, 0.1756], ["Ti", 0.7916, 0.6746, 0.2702], ["O", 0.7674, 0.2963, 0.0973], ["O", 0.2915, 0.6874, 0.4], ["O", 0.2425, 0.5561, 0.0673], ["Ti", 0.1318, 0.2194, 0.6692], ["Ti", 0.5358, 0.6081, 0.1049], ["Si", 0.3291, 0.0351, 0.8939], ["O", 0.3022, 0.7804, 0.0873], ["O", 0.2465, 0.1918, 0.5576], ["O", 0.4833, 0.2178, 0.5068], ["O", 0.208, 0.2223, 0.8192], ["O", 0.5859, 0.029, 0.5819], ["O", 0.7648, 0.2557, 0.7096], ["Ti", 0.7934, 0.3764, 0.3591]]}, "run_times": ["r²SCAN and HSE06 on the channel's crystal in our DFT code (8 atoms): 41 s on 16 vCPUs (AMD EPYC).", "melt, quench and vibrations of the glass with PET-MAD, 6 runs (105 atoms): 3,016 to 3,149 s each on 4 vCPUs (AMD EPYC).", "r²SCAN relaxation of the glass in our DFT code, 6 runs (105 atoms): 225 to 812 s each on 16 vCPUs (AMD EPYC, Intel Xeon).", "levels of the glass in our DFT code, once with HSE06 and twice with dielectric-dependent PBE0, 6 runs (105 atoms): 251 to 456 s each on 16 vCPUs (AMD EPYC, Intel Xeon).", "melt and quench of the insulator on the channel with PET-MAD, 10 runs (235 atoms): 505 to 1,388 s each on 16 vCPUs (AMD EPYC, Intel Xeon).", "r²SCAN relaxation of the stack in our DFT code, 10 runs (235 atoms): 285 to 1,510 s each on 16 vCPUs (AMD EPYC, Intel Xeon)."]}